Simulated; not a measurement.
{"formula": "GaAmTeO6", "space_group": "P-31c", "property": "band gap", "method": {"name": "HSE06, without phonons or spin–orbit coupling", "program": "our DFT code", "known_error": "We have no test on such magnets, and in our tests on four magnetic dioxides of actinides HSE06 missed the measured gap by 0.3 eV on average."}, "notes": ["The least direct gap is taken within one spin.", "With americium this gap may depend on the code: in our one test, of its diiodide, VASP's was 0.4 eV narrower than our DFT code's.", "HSE06's band edges were sought on its k-mesh, at points where the ground state's bands lie at or near their edges, and where its own levels pointed to a narrower gap. So a place that symmetry doesn't fix is usually taken from those bands, and is only rough.", "Spin–orbit coupling, which is left out, splits a partly filled f shell, and may change this gap markedly.", "Coordinates of k are in the reciprocal axes of the conventional cell.", "The remaining notes are on the crystal's structure and ground state.", "Nearly all the compounds of Am from which the hull is built are copies of like elements' compounds, so a missing competing phase is likelier than usual.", "A partly filled 5f shell has several states in r²SCAN, and a calculation can end in one that is up to 0.1 eV per atom above the lowest, with another gap and another ranking of the magnetic orders. In our tests against measurement, r²SCAN bound trivalent americium too weakly, by about 0.8 eV for each Am atom, and tetravalent by 0.4. So it can make americium divalent where it really isn't.", "The ground state's moments on americium are the spins alone, without the orbital moments that spin–orbit coupling brings. In trivalent americium, the usual kind, the orbital moment cancels the spin, so americium may really have no moment.", "r²SCAN puts the filled 5f levels of americium too high and the empty ones too low, so the real gap may be much wider than r²SCAN's, as it was by 1.5 to 2 eV in our tests of three dioxides.", "r²SCAN can choose the wrong magnetic order, or give one to a crystal that really has none."], "caution": "The crystal's structure or ground state is in some doubt; see the notes after the results.", "structure": {"cell": {"a": 5.135, "c": 10.201}, "sites": [["Ga", "2c", "1/3", "2/3", 0.25], ["Am", "2b", 0, 0, 0], ["Te", "2d", "2/3", "1/3", 0.25], ["O", "12i", 0.008, 0.3724, 0.6438]], "relaxed_in": "r²SCAN", "starting_structure": "a guess, made by putting other elements into another crystal's structure, with its cell estimated from like compounds, by learned potentials and a fit to DFT's volumes"}, "values": {"band_gap_eV": 3.21, "gap_type": "indirect", "valence_top_at": "near k = (0.51, −0.22, 0.39)", "conduction_bottom_at": "near k = (0.17, 0.17, 0.27)", "least_direct_gap_eV": 3.27, "least_direct_gap_at": "near k = (0.18, 0.18, 0.49)", "band_gap_with_spin_orbit_eV": null}, "ground_state": {"method": "r²SCAN", "program": "our DFT code", "energy_above_hull_meV_per_atom": 0, "band_gap_eV": 0.61, "band_gap_with_spin_orbit_eV": 0.42, "magnetic_order": "ferromagnetic", "kind_of_order_is_decided_in_this_method": false}, "notes_on_the_results": {"notes": ["Both edges belong to the majority spin.", "HSE06 with spin–orbit coupling isn't set up here for magnets. The change that the coupling makes in r²SCAN would leave a gap of 3.02 eV, but what it does to this partly filled shell there needn't hold in HSE06.", "The remaining notes are on the crystal's structure and ground state.", "The magnetic order is undecided, since the lowest states are too close to rank with confidence.", "A distortion to a lower symmetry strains the crystal by up to 1.0% and shifts atoms by up to 0.02 Å, which is averaged out in the structure that is given."]}, "run_times": {"this_property": ["Our DFT code, HSE06 single point with band energies, 2 runs (18 atoms, 30 k-points, bands at 10 k-points, spin-polarised): 4.2 to 7.4 min each on 16 vCPUs.", "Our DFT code, PBEsol+U single point, 2 runs (18 atoms, 12 k-points, spin-polarised): 16 to 35 s each on 4 vCPUs (Intel Xeon).", "Our DFT code, PBEsol+U search for the lowest filling of the orbitals (18 atoms, 12 k-points, spin-polarised, light settings): 99 s on 4 vCPUs (Intel Xeon).", "Together these used 3.3 vCPU-hours."]}}